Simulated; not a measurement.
{"formula": "C16H15NO3", "space_group": "P-1", "property": "refractive index and optical absorption", "method": {"name": "r²SCAN+rVV10 by independent particles, moved to HSE06's gap, without excitons, local fields, phonons or spin–orbit coupling", "program": "dft", "known_error": "In our tests on three crystals of molecules or rare-gas atoms the refractive index was 6 to 9% too high, partly because their relaxed cells are denser than the measured ones."}, "notes": ["Local fields, which are strong in a molecule or a molecular ion, would lower the index most along its bonds, and can halve the birefringence, though they hardly changed a carbonate's.", "The onsets rest on HSE06's gap, which is too narrow in such crystals, and leave out excitons, which lower a real edge and so take back much of that error, or reverse it. In our two tests, that gap lay 0.3 and 0.4 eV above the measured edge of absorption.", "Coordinates of k are in the reciprocal axes of the conventional cell.", "The remaining notes are on the crystal's structure and ground state.", "In a crystal of molecules, the gap in r²SCAN+rVV10 was typically 35 to 45% narrower than by G₀W₀ in our tests."], "caution": "Some of these results are doubtful; see the notes after them.", "values": {"refractive_index_at_long_wavelengths": 1.8, "electronic_permittivity": 3.24, "refractive_index_at_589_nm": 1.88, "refractive_index_at_589_nm_by_polarisation": {"at 43° from c": 1.64, "at 57° from c": 1.78, "at 34° from a": 2.18}, "birefringence_at_long_wavelengths": 0.406, "birefringence_at_589_nm": 0.539, "abbe_number": 10, "onset_of_direct_absorption_at_1_per_μm_eV": 3.29, "onset_above_band_gap_eV": 0.0, "onset_of_direct_absorption_at_10_per_μm_eV": 3.31, "direct_absorption_at_589_nm_per_μm": 0, "efficiency_of_an_ideal_solar_cell_0.5_μm_thick_by_direct_absorption_percent": 1.2}, "structure": {"cell": {"a": 8.843, "b": 8.097, "c": 10.167, "alpha": 81.59, "beta": 71.39, "gamma": 69.97}, "sites": [["C", "2i", 0.005, 0.3487, 0.2607], ["C", "2i", 0.0651, 0.1732, 0.2248], ["C", "2i", 0.1157, 0.4338, 0.2636], ["C", "2i", 0.1307, 0.1215, 0.5709], ["C", "2i", 0.179, 0.7675, 0.0184], ["C", "2i", 0.2365, 0.0829, 0.1931], ["C", "2i", 0.2889, 0.3446, 0.2293], ["C", "2i", 0.2759, 0.2013, 0.6989], ["C", "2i", 0.2797, 0.2419, 0.8265], ["C", "2i", 0.348, 0.1678, 0.1946], ["C", "2i", 0.4076, 0.6723, 0.8218], ["C", "2i", 0.3983, 0.3142, 0.8325], ["C", "2i", 0.4079, 0.4317, 0.2332], ["C", "2i", 0.4005, 0.2223, 0.5782], ["C", "2i", 0.4781, 0.7094, 0.4146], ["C", "2i", 0.4814, 0.6561, 0.2891], ["H", "2i", -0.0231, 0.1092, 0.2219], ["H", "2i", 0.0097, 0.1003, 0.5934], ["H", "2i", 0.07, 0.5695, 0.2925], ["H", "2i", 0.105, 0.6994, -0.0063], ["H", "2i", 0.1288, 0.5818, 0.7136], ["H", "2i", 0.1484, 0.9025, 0.9757], ["H", "2i", 0.131, 0.2394, 0.5032], ["H", "2i", 0.1583, 0.7633, 0.1297], ["H", "2i", 0.1869, 0.2193, 0.9209], ["H", "2i", 0.2317, 0.0078, 0.5202], ["H", "2i", 0.2849, -0.0543, 0.1673], ["H", "2i", 0.3834, 0.6913, 0.5089], ["H", "2i", 0.4, 0.3451, 0.932], ["H", "2i", 0.4047, 0.1862, 0.4784], ["H", "2i", 0.4812, 0.0945, 0.1698], ["O", "2i", 0.1468, 0.1448, 0.7018], ["O", "2i", 0.3198, 0.7458, 0.7472], ["O", "2i", 0.3557, 0.6759, 0.9601], ["N", "2i", 0.3607, 0.5793, 0.2899]], "relaxed_in": "r²SCAN+rVV10", "starting_structure": "a measured one from the Crystallography Open Database"}, "ground_state": {"method": "r²SCAN+rVV10", "program": "dft", "energy_above_hull_meV_per_atom": 226, "magnetic_order": "none"}, "notes_on_the_results": {"notes": ["Every transition is moved up by 0.81 eV, which makes the least direct gap 3.29 eV, as in HSE06. That is also its band gap.", "The transition across r²SCAN+rVV10's least direct gap, at the zone-boundary point k = (0, 0.5, 0.5), is weak: its Kane energy 2|p|²/m is 0.62 eV, as a mean over polarisations. The first transition at that point whose mean Kane energy is 1 eV or more lies 1.14 eV higher. But absorption is strong just above that gap, so the transition across the least direct gap doesn't describe the edge.", "Some polarisation reaches 1 per μm at 3.29 eV, but from 3.62 to 4.30 eV none does, and only at 4.45 eV do they all. The first polarisation lies at 36° from a and the last at 55° from b, 88° apart. In between, the strongest absorption falls back to 0.00 per μm, at 3.62 eV.", "Up to 10 eV, the mean ε₂, smoothed by 0.1 eV, has 5 peaks, of which the lowest in energy and the most prominent are 4.5 at 3.4 eV, 3.3 at 4.6 eV, 2.1 at 5.6 eV and 3.5 at 6.2 eV.", "A weaker band lies below the main absorption, and the onset at 1 per μm may be either's.", "The remaining notes are on the crystal's structure and ground state.", "The crystal's relaxation moved far from the starting structure.", "Its volume ends 11% smaller and its cell's b ends 11% shorter than in the measured structure from which it began. The calculation leaves out thermal and zero-point expansion."]}, "run_times": {"this_property": ["HSE06 single point with band energies (70 atoms, 18 k-points, bands at 6 k-points): 55 s on 32 vCPUs (Intel Xeon).", "r²SCAN+rVV10 single point with independent-particle optics (70 atoms, 36 k-points, 264 bands, k·p interpolation between the k-points): 50 s on 16 vCPUs (Intel Xeon).", "r²SCAN+rVV10 single point with independent-particle optics (70 atoms, 36 k-points, 1 k-point for the optics, 89 empty bands): 77 s on 16 vCPUs (Intel Xeon).", "Together these used 63 vCPU-minutes."]}}